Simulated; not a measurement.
{"formula": "KCd4Sb3", "space_group": "R-3m", "property": "Mössbauer parameters", "of": {"nucleus": "121Sb"}, "method": {"name": "r²SCAN+rVV10", "program": "dft", "known_error": "In our tests its isomer shifts missed 16 measured ones by 0.5 mm/s on average, and its quadrupole couplings missed 83 measured ones of various elements, three of them Sb's, by 10% in the median."}, "notes": ["The parameters are for atoms at rest. Velocities are for the γ ray of 37.13 keV. The coupling is eQVzz, for the ground level's tabulated quadrupole moment Q of −543 mb (Stone, IAEA, INDC(NDS)-0833, 2021). A site's number counts its element's sites in the structure's order.", "The isomer shift is against InSb, from the density at the nucleus by a straight line that is fitted to the measured shifts of 16 sites. In our tests that line put InSb itself at +0.47 mm/s, and not at zero. How well it ranks similar crystals hasn't been tested.", "Spin–orbit coupling is left out, which can move the gradients at and beside Sb. In our tests it moved some heavy elements' by next to nothing, and Bi's in Bi₂Se₃ by over half."], "caution": "The crystal's structure or ground state is in some doubt; see the notes after the results.", "values": {"sites": {"Sb1": {"isomer_shift_mm_per_s": 0.27, "quadrupole_coupling_mm_per_s": 3.56, "Vzz_1e21_V_per_m2": -8.12, "asymmetry": 0, "Vzz_axis": "along c (towards a neighbouring Cd)"}, "Sb2": {"isomer_shift_mm_per_s": 0.38, "quadrupole_coupling_mm_per_s": -1.53, "Vzz_1e21_V_per_m2": 3.5, "asymmetry": 0, "Vzz_axis": "along c (towards a neighbouring Cd)"}}, "mean_isomer_shift_mm_per_s": 0.34}, "structure": {"cell": {"a": 4.744, "c": 37.484}, "sites": [["K", "3a", 0, 0, 0], ["Cd", "6c", 0, 0, 0.1987], ["Cd", "6c", 0, 0, 0.412], ["Sb", "3b", 0, 0, 0.5], ["Sb", "6c", 0, 0, 0.2736]], "relaxed_in": "r²SCAN+rVV10", "starting_structure": "a guess, made by putting other elements into another crystal's structure, and relaxing or resizing it with learned potentials"}, "ground_state": {"method": "r²SCAN+rVV10", "program": "dft", "energy_above_hull_meV_per_atom": 0, "magnetic_order": "none"}, "notes_on_the_results": {"notes": ["By Löwdin's projections, Sb1's valence shell holds 1.86 s and 4.68 p electrons, of which the p orbital along the axis of Vzz holds 1.62 electrons, and the two across it 1.53 each on average; Sb2's valence shell holds 1.80 s and 4.55 p electrons, of which the p orbital along the axis of Vzz holds 1.49 electrons, and the two across it 1.53 each on average. These counts move charge from anions to cations, so they compare only between sites with like neighbours, and to about 0.03 electron. In our tests an imbalance of under 0.2 electron followed the gradient poorly. In a few test crystals an s electron was worth about −19 mm/s of shift, and a p electron +1.", "The remaining notes are on the crystal's structure and ground state.", "The ground state's bands, in r²SCAN+rVV10, touch or overlap only slightly, and that functional can close a real gap."]}, "run_times": {"this_property": ["r²SCAN+rVV10 single point with electric field gradients, 2 runs (8 atoms): 13 s (784 k-points) and 23 s (2,000 k-points) on 16 vCPUs (Intel Xeon).", "r²SCAN+rVV10 single point (8 atoms, 432 k-points): 45 s on 4 vCPUs (Intel Xeon).", "Together these used 13 vCPU-minutes."]}}